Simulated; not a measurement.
{"formula": "BaTiO3", "space_group": "C222_1", "property": "Seebeck coefficient against doping and temperature", "of": {"carriers": "electrons"}, "method": {"name": "Boltzmann equation at a constant relaxation time, on HSE06's bands with spin–orbit coupling, as our own script fitted them to its levels and r²SCAN's", "program": "The DFT code and BoltzTraP2 26.3.1", "known_error": "In our only tests with gaps over 1 eV in r²SCAN, on three oxides and TiCoSb, whose gaps reach 2.2 eV, it fell short of all 14 measured coefficients, typically by a third. Our checks add no k-points between the lines that a note describes, so a value can occasionally be off by several times what they show, above all where many bands cross near an edge, as in a supercell."}, "notes": ["Each mass is that of one parabolic band with as many electrons and the same conductivity or Seebeck coefficient.", "The values without an axis are for grains of all orientations side by side.", "While one sign of carrier conducts, the coefficient depends on how the relaxation time changes with energy, and not on its length. The second set of values has scattering in proportion to the density of states, which in doped crystals missed measurements by more, nearly always falling short, and sometimes had the wrong sign.", "Doping only moves the Fermi level in the static crystal's bands, which is crude at 10²¹ per cm³. Phonon drag and polarons are left out, and whether the crystal can be so doped or so heated isn't calculated.", "The remaining notes are on the crystal's structure and ground state.", "The crystal lies 6 meV per atom above another structure of this formula, a measured one (COD 9016624) in space group R3m.", "A real form can lie above another if it is made at high pressure or temperature. DFT can also misrank two forms, as r²SCAN puts rutile above anatase, and hcp Co above bcc.", "The gap in r²SCAN is typically 20 to 30% too narrow, by our tests."], "caution": "Some of these results are doubtful; see the notes after them.", "values": {"net_doping_per_cm3": [1e+18, 1e+19, 1e+20, 1e+21], "seebeck_coefficient_microvolt_per_K": {"300 K": [-459, -265, -101, -40], "600 K": [-558, -361, -180, -93], "900 K": [-641, -444, -258, -141]}, "seebeck_coefficient_with_scattering_by_density_of_states_microvolt_per_K": {"300 K": [-408, -215, -58, 40], "600 K": [-492, -296, -111, 26], "900 K": [-551, -354, -162, -9]}, "seebeck_coefficient_by_axis_microvolt_per_K": {"a": {"300 K": [-458, -264, -99, -42], "600 K": [-557, -360, -179, -104], "900 K": [-648, -451, -267, -161]}, "b": {"300 K": [-460, -266, -103, -57], "600 K": [-566, -369, -190, -114], "900 K": [-659, -462, -277, -158]}, "c": {"300 K": [-459, -265, null, null], "600 K": [-549, -352, -165, null], "900 K": [-605, -408, null, null]}}, "conductivity_over_relaxation_time_1e18_per_ohm_m_s": {"300 K": [0.034, 0.34, 3.0, 15], "600 K": [0.028, 0.28, 2.6, 14], "900 K": [0.022, 0.21, 2.0, 13]}, "conductivity_over_relaxation_time_by_axis_1e18_per_ohm_m_s": {"a": {"300 K": [0.032, 0.31, 2.8, 13], "600 K": [0.026, 0.26, 2.3, 13], "900 K": [0.02, 0.2, 1.9, 13]}, "b": {"300 K": [0.04, 0.39, 3.6, 21], "600 K": [0.034, 0.34, 3.1, 21], "900 K": [0.027, 0.27, 2.6, 20]}, "c": {"300 K": [0.031, 0.3, 2.7, null], "600 K": [0.025, 0.25, 2.2, null], "900 K": [0.017, 0.17, null, null]}}, "fermi_level_above_the_conduction_band_bottom_eV": {"300 K": [-0.07, -0.01, 0.09, 0.31], "600 K": [-0.21, -0.09, 0.05, 0.27], "900 K": [-0.38, -0.2, -0.01, 0.23]}, "conductivity_mass_in_electron_masses": {"300 K": [0.83, 0.84, 0.93, 1.9], "600 K": [0.99, 1.0, 1.1, 2.0], "900 K": [1.3, 1.3, 1.4, 2.1]}, "seebeck_mass_in_electron_masses": {"300 K": [0.77, 0.77, 0.79, 1.3], "600 K": [0.82, 0.83, 0.86, 1.6], "900 K": [1.0, 1.1, 1.1, 1.9]}, "highest_power_factor_over_relaxation_time_1e10_W_per_m_K2_s": {"300 K": 3.3, "600 K": 12, "900 K": 26}, "doping_at_that_power_factor_per_cm3": {"300 K": 5e+19, "600 K": 1e+21, "900 K": 1e+21}, "seebeck_coefficient_at_that_power_factor_microvolt_per_K": {"300 K": -141, "600 K": -93, "900 K": -141}, "with_a_coefficient_of_at_least_100_microvolt_per_K": {"highest_power_factor_over_relaxation_time_1e10_W_per_m_K2_s": {"600 K": 9.0}, "doping_at_that_power_factor_per_cm3": {"600 K": 5e+20}, "seebeck_coefficient_at_that_power_factor_microvolt_per_K": {"600 K": -100}}, "gap_of_these_bands_eV": 3.6}, "structure": {"cell": {"a": 5.764, "b": 9.914, "c": 13.987}, "sites": [["Ba", "4b", 0, 0.0009, 0.25], ["Ba", "8c", 0.0146, 0.3343, 0.0966], ["Ti", "4a", 0.0271, 0, 0], ["Ti", "8c", 0.0237, 0.3314, 0.8461], ["O", "4b", 0, 0.5208, 0.25], ["O", "8c", 0.0004, 0.1644, 0.9196], ["O", "8c", 0.2244, 0.2557, 0.7532], ["O", "8c", 0.2473, 0.0822, 0.0806], ["O", "8c", 0.2489, 0.0844, 0.4191]], "relaxed_in": "r²SCAN", "starting_structure": "a calculated one from the Materials Project"}, "ground_state": {"method": "r²SCAN", "program": "dft", "energy_above_hull_meV_per_atom": 6, "magnetic_order": "none"}, "notes_on_the_results": {"notes": ["The bands are r²SCAN's, corrected by a fit to HSE06's own levels at 36 k-points. Near the edges the fit misses a point that is left out of it by about 2 meV, on average.", "The bands have a gap of 3.60 eV, against a gap of 2.51 eV in r²SCAN with spin–orbit coupling.", "The sums count the calculated bands' states within 1.2 eV of the band edges, with BoltzTraP2's limit on the Fermi function's argument (fd._FD_XMAX) set to 60. For the second set, our script finds the mean squared velocity at each energy in bins of 0.005 meV, on up to eight randomly shifted k-meshes.", "BoltzTraP2 interpolated the bands from 243 k-points that symmetry leaves distinct, and misses further points near the edges by about 2 meV. The crystal's lattice planes lie up to 14.0 Å apart, so each k-point near a band edge was put on a line of 16 across the zone, at right angles to those planes. As a check, the sums were repeated with lines of half as many, and with a Fourier series that is smoother from one line to the next, each time with other random shifts. That changes the given tables of Seebeck coefficients and conductivities by 5% or less, with a coefficient's size taken as at least 86 μV/K and at most 500. Any that it changes by over 5%, or doesn't give, is null, as is an axis's coefficient wherever its conductivity is. So is any mass or power factor that rests on one, or itself changes by over 10%, or whose best doping isn't settled.", "The highest power factor is sought among the dopings of 10¹⁷ to 10²¹ per cm³ that give the coefficient the carriers' own sign, and leave the Fermi level within 0.5 eV of the gap. At 600 and 900 K it is still rising at one of those limits. At 600 K its coefficient is under 100 μV/K in size, so the carriers' own conduction of heat would leave a poor thermoelectric."]}, "run_times": {"this_property": ["r²SCAN+SOC single point with band energies, 4 runs (30 atoms, 24 k-points): from 25 s (bands at 8 k-points) to 77 s (bands at 43 k-points) on 16 vCPUs (AMD EPYC), summing to 3.2 min.", "Gaussian-process model of a hybrid's correction to the bands, 3 runs: 1 to 2 s each on 4 vCPUs (AMD EPYC), summing to 5 s.", "HSE06+SOC single point with band energies, 5 runs (30 atoms, 12 k-points, bands at 6 k-points, light settings): 2.2 to 3.2 min each on 32 vCPUs (AMD EPYC), summing to 13 min.", "r²SCAN+SOC single point with band energies, 4 runs (30 atoms, 24 k-points, bands at 49 k-points): 2.7 to 7.2 min each on 16 vCPUs (Intel Xeon), summing to 16 min.", "BoltzTraP2, band interpolation and Boltzmann transport, 3 runs (30 atoms, 50 bands): from 45 s (134 irreducible k-points) to 52 s (243 irreducible k-points) on 4 vCPUs (AMD EPYC), summing to 2.5 min.", "Together these used 12 vCPU-hours."]}}